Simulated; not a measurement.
{"formula": "NiSb2F12", "space_group": "P-1", "property": "effective masses", "method": {"name": "r²SCAN+U+rVV10 without spin–orbit coupling or phonons, as the bare bands' conductivity masses, averaged over each edge's carriers at 300 K", "program": "The DFT code and BoltzTraP2 26.3.1"}, "notes": ["A carrier's mass is the harmonic mean over directions.", "The distance to the next band is the least at one k-point, among the states within 0.1 eV of the edge.", "The moments are held in their order, which a real crystal may have lost at 300 K. Another order, even of nearly the same energy, can halve or double a heavy mass.", "Values are capped at 50 mₑ. A heavier mass is only rough, and the interpolation's noise can make it far too light.", "These masses can depend strongly on the U, and with the same U two codes differed by a quarter in one of our tests. Real carriers in such a crystal may hop as small polarons, which are left out.", "The remaining notes are on the crystal's structure and ground state.", "In our tests on five chlorides and bromides, the gap in r²SCAN with a U was up to 1.5 eV too narrow. We have tested no fluoride, whose gap may be several eV too narrow.", "r²SCAN+U+rVV10 can choose the wrong magnetic order, or give one to a crystal that really has none."], "caution": "Some of these results are doubtful; see the notes after them.", "structure": {"cell": {"a": 4.903, "b": 5.337, "c": 8.485, "alpha": 74.49, "beta": 89.78, "gamma": 62.97}, "sites": [["Ni", "1a", 0, 0, 0], ["Sb", "2i", 0.2624, 0.511, 0.7343], ["F", "2i", -0.0019, 0.7331, 0.8727], ["F", "2i", 0.0371, 0.2588, 0.4479], ["F", "2i", 0.0665, 0.2615, 0.8018], ["F", "2i", 0.4585, 0.7454, 0.0594], ["F", "2i", 0.4545, 0.7465, 0.7143], ["F", "2i", 0.4595, 0.7462, 0.3692]], "relaxed_in": "r²SCAN+U+rVV10 (U = 2.4 eV on Ni)", "starting_structure": "a guess, made by putting other elements into another crystal's structure, and relaxing or resizing it with learned potentials"}, "values": {"electron_mass_mₑ": 0.74, "electron_masses_by_direction_mₑ": {"at 15° from the normal to the ac plane": 0.7, "at 24° from [10−1]": 0.75, "at 13° from [101]": 0.78}, "electron_mass_within_layers_mₑ": 0.73, "electron_density_of_states_mass_mₑ": 0.73, "effective_density_of_conduction_states_at_300_K_per_cm3": 1.5e+19, "distance_to_the_next_conduction_band_of_its_spin_eV": 0.3, "hole_mass_mₑ": "over 50", "hole_masses_by_direction_mₑ": {"at 2° from a": 30, "at 17° from the normal to the ac plane": "over 50", "normal to the ab plane": "over 50"}, "hole_mass_within_layers_mₑ": 42, "hole_density_of_states_mass_mₑ": 18, "effective_density_of_valence_states_at_300_K_per_cm3": 2e+21, "distance_to_the_next_valence_band_of_its_spin_eV": 0.02}, "ground_state": {"method": "r²SCAN+U+rVV10", "program": "dft", "energy_above_hull_meV_per_atom": 0, "magnetic_order": "antiferromagnetic"}, "notes_on_the_results": {"notes": ["Holes: 29.7 mₑ at 2° from a, 74 at 17° from the normal to the ac plane and 1600 normal to the ab plane, with a harmonic mean of 63. Within the layers the mass runs from 29.7 mₑ at 2° from a to 74 at 18° from the normal to the ac plane, with a harmonic mean of 42.4, or 37.3 with the heavier counted as 50. Their density-of-states mass, with all bands and valleys, is 18.4 mₑ. At the edge's own wavevector, the next band of its spin lies 0.08 eV lower. Among the states within 0.1 eV of the edge, that vertical distance falls to about 0.02 eV.", "HSE06 puts a band edge in another valley, so the masses may differ from these.", "The magnetic cell is twice as large as the crystal's primitive cell. That folds the bands, so the next band can be the same one, brought from another wavevector."], "on_the_method": {"known_error": "We have no test on magnets or on bands as narrow as its holes', whose masses depend strongly on the functional and the U, and whose real carriers often hop as small polarons."}}, "run_times": {"this_property": ["r²SCAN+U+rVV10 single point with band energies, 7 runs (30 atoms, 128 k-points, spin-polarised): from 55 s (bands at 82 k-points) to 93 s (bands at 198 k-points) on 16 vCPUs (AMD EPYC), summing to 8.8 min.", "BoltzTraP2, band interpolation and Boltzmann transport (30 atoms, 14 bands, 440 irreducible k-points): 8 s on 4 vCPUs (Intel Xeon).", "Together these used 2.4 vCPU-hours."]}}